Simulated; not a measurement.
{"formula": "GaS", "space_group": "R-3m", "property": "Seebeck coefficient against doping and temperature", "of": {"carriers": "electrons"}, "method": {"name": "Boltzmann equation at a constant relaxation time, on r²SCAN's bands with spin–orbit coupling and without rVV10", "program": "The DFT code and BoltzTraP2 26.3.1"}, "notes": ["BoltzTraP2 interpolated the bands from 383 k-points that symmetry leaves distinct, and misses further points near the edges by about 1 meV.", "Each mass is that of one parabolic band with as many electrons and the same conductivity or Seebeck coefficient.", "The values without an axis are for grains of all orientations side by side.", "While one sign of carrier conducts, the coefficient depends on how the relaxation time changes with energy, and not on its length. The second set of values has scattering in proportion to the density of states, which in doped crystals missed measurements by more, nearly always falling short, and sometimes had the wrong sign.", "Doping only moves the Fermi level in the static crystal's bands, which is crude at 10²¹ per cm³. Phonon drag and polarons are left out, and whether the crystal can be so doped or so heated isn't calculated.", "The remaining notes are on the crystal's structure and ground state.", "A real form can lie above another if it is made at high pressure or temperature. DFT can also misrank two forms, as r²SCAN puts rutile above anatase, and hcp Co above bcc.", "The gap in r²SCAN+rVV10 is typically 20 to 30% too narrow, by our tests."], "caution": "Some of these results are doubtful; see the notes after them.", "values": {"net_doping_per_cm3": [1e+18, 1e+19, 1e+20, 1e+21], "seebeck_coefficient_microvolt_per_K": {"300 K": [-556, -359, -174, -56], "600 K": [-654, -456, -263, -101], "900 K": [-708, -510, -315, -136]}, "seebeck_coefficient_with_scattering_by_density_of_states_microvolt_per_K": {"300 K": [-506, -310, -130, -30], "600 K": [-595, -398, -206, -65], "900 K": [-650, -452, -258, -94]}, "seebeck_coefficient_by_axis_microvolt_per_K": {"a": {"300 K": [-559, -362, -177, -62], "600 K": [-661, -464, -271, -110], "900 K": [-719, -521, -325, -145]}, "c": {"300 K": [-551, -354, -168, -43], "600 K": [-639, -441, -248, -80], "900 K": [-687, -489, -292, -112]}}, "conductivity_over_relaxation_time_1e18_per_ohm_m_s": {"300 K": [0.054, 0.54, 5.4, 52], "600 K": [0.053, 0.53, 5.3, 50], "900 K": [0.051, 0.51, 5.1, 48]}, "conductivity_over_relaxation_time_by_axis_1e18_per_ohm_m_s": {"a": {"300 K": [0.051, 0.51, 5.1, 53], "600 K": [0.052, 0.52, 5.2, 53], "900 K": [0.052, 0.52, 5.2, 52]}, "c": {"300 K": [0.061, 0.61, 6.0, 49], "600 K": [0.056, 0.56, 5.4, 44], "900 K": [0.049, 0.49, 4.8, 40]}}, "fermi_level_above_the_conduction_band_bottom_eV": {"300 K": [-0.1, -0.04, 0.03, 0.2], "600 K": [-0.26, -0.14, -0.01, 0.19], "900 K": [-0.44, -0.26, -0.08, 0.17]}, "conductivity_mass_in_electron_masses": {"300 K": [0.52, 0.52, 0.52, 0.54], "600 K": [0.53, 0.53, 0.54, 0.57], "900 K": [0.55, 0.55, 0.56, 0.59]}, "seebeck_mass_in_electron_masses": {"300 K": [1.6, 1.6, 1.6, 1.9], "600 K": [1.7, 1.7, 1.8, 1.8], "900 K": [1.8, 1.8, 1.8, 1.8]}, "highest_power_factor_over_relaxation_time_1e10_W_per_m_K2_s": {"300 K": 18, "600 K": 54, "900 K": 89}, "doping_at_that_power_factor_per_cm3": {"300 K": 5e+20, "600 K": 6e+20, "900 K": 8e+20}, "seebeck_coefficient_at_that_power_factor_microvolt_per_K": {"300 K": -85, "600 K": -134, "900 K": -152}, "with_a_coefficient_of_at_least_100_microvolt_per_K": {"highest_power_factor_over_relaxation_time_1e10_W_per_m_K2_s": {"300 K": 18}, "doping_at_that_power_factor_per_cm3": {"300 K": 3e+20}, "seebeck_coefficient_at_that_power_factor_microvolt_per_K": {"300 K": -100}}, "gap_of_these_bands_eV": 1.99}, "structure": {"cell": {"a": 3.588, "c": 23.256}, "sites": [["Ga", "6c", 0, 0, 0.0523], ["S", "6c", 0, 0, 0.2351]], "relaxed_in": "r²SCAN+rVV10", "starting_structure": "a calculated one from the Materials Project"}, "ground_state": {"method": "r²SCAN+rVV10", "program": "dft", "energy_above_hull_meV_per_atom": 6, "magnetic_order": "none"}, "notes_on_the_results": {"notes": ["The bands have a gap of 1.99 eV, against a gap of 1.99 eV without spin–orbit coupling.", "Within 0.3 eV of their bottom, the conduction bands have minima at the zone-boundary point k = (0, 0.5, 1) (3 valleys), at the zone-boundary point k = (0.5, 0, 0.5) (3 valleys, 0.11 eV higher) and at the zone-boundary point k = (0, 0, 1.5) (one valley, 0.11 eV higher). Here k is in the reciprocal axes of the conventional cell. Valleys with a barrier of under 15 meV between them count as one.", "The highest power factor is sought among the dopings of 10¹⁷ to 10²¹ per cm³ that give the coefficient the carriers' own sign, and leave the Fermi level within 0.5 eV of the gap. At 300 K its coefficient is under 100 μV/K in size, so the carriers' own conduction of heat would leave a poor thermoelectric.", "The remaining notes are on the crystal's structure and ground state.", "The crystal lies 6 meV per atom above another structure of this formula, a measured one (COD 9008966) in space group P6_3/mmc."], "on_the_method": {"known_error": "In our only tests with gaps over 1 eV in r²SCAN, on three oxides and TiCoSb, whose gaps reach 2.2 eV, it fell short of all 14 measured coefficients, typically by a third."}}, "run_times": {"this_property": ["r²SCAN single point, 2 runs (4 atoms): 3 s (100 k-points) and 9 s (512 k-points) on 4 vCPUs (Intel Xeon).", "r²SCAN single point with band energies, 2 runs (4 atoms, 100 k-points): 3 s (bands at 25 k-points) and 5 s (bands at 94 k-points) on 4 vCPUs (Intel Xeon).", "r²SCAN+SOC single point with band energies (4 atoms, 100 k-points, bands at 60 k-points): 10 s on 4 vCPUs (AMD EPYC).", "r²SCAN+SOC single point with band energies, 2 runs (4 atoms, 100 k-points): 8 s (bands at 160 k-points) and 9 s (bands at 199 k-points) on 16 vCPUs (AMD EPYC).", "BoltzTraP2, band interpolation and Boltzmann transport (4 atoms, 4 bands, 383 irreducible k-points): 7 s on 4 vCPUs (Intel Xeon).", "BoltzTraP2, band interpolation and search for valleys (4 atoms, 4 bands, 383 irreducible k-points): 4 s on 4 vCPUs (Intel Xeon).", "Together these used 7.3 vCPU-minutes."]}}